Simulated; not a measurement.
{"formula": "Mg3In4", "space_group": "Cmmm", "property": "relaxed structure and formation energy", "method": {"name": "r²SCAN", "program": "dft", "known_error": "On alloys and other crystals with few anions or none in our tests, it missed measured formation enthalpies by 0.05 eV per atom and volumes by 1.5% on average. Its competing phases and elements may have used one too. Put on one zero, their energies agreed within 0.13 meV per atom in nine of ten, but about one magnetic run in fifty ended in another state."}, "notes": ["A learned potential took the relaxation's first steps, and DFT finished it. No distortion of lower symmetry was looked for, except any that an order of spins or orbitals brings, so the crystal may be unstable against one.", "The hull is built from a list of measured and predicted phases of these elements, in the same method. Most of those were relaxed by a learned potential and then loosely by DFT, which in a few left the potential's cell as it was.", "The states at the Fermi level are averaged over about 0.1 eV.", "A label such as Mg1 counts that element's sites, in the structure's order.", "The formation energy is relative to hcp Mg and tetragonal In."], "values": {"formation_energy_eV_per_atom": -0.124, "energy_above_hull_meV_per_atom": 0, "cohesive_energy_eV_per_atom": 2.23, "band_gap_eV": 0.0, "states_at_fermi_level_per_eV_per_atom": 0.36, "unenhanced_sommerfeld_coefficient_mJ_per_K2_per_mol_of_atoms": 0.84, "density_g_per_cm3": 5.43, "volume_Å3_per_atom": 23.26, "magnetic_order": "none", "dimensions_of_bonding": 3, "is_polar": false, "nearest_neighbours_Å": {"In–In": 3.07, "Mg–In": 3.12}, "neighbours": {"Mg1": "8 In at 3.15 Å and 4 Mg (2 at 3.21 and 2 at 3.28 Å) [cuboctahedron]", "Mg2": "8 In (4 at 3.12 and 4 at 3.15 Å) and 4 Mg (2 at 3.21 and 2 at 3.28 Å) [cuboctahedron]", "In1": "6 In (2 at 3.07, 2 at 3.21 and 2 at 3.28 Å) and 4 Mg at 3.12 Å", "In2": "8 Mg at 3.15 Å and 4 In (2 at 3.21 and 2 at 3.28 Å) [cuboctahedron]"}, "lowest_mixture_of_other_formulas": [{"formula": "MgIn", "space_group": "P4/mmm", "share_of_atoms": 0.667, "formation_energy_eV_per_atom": -0.136, "structure_is_from": "the Materials Project"}, {"formula": "Mg2In5", "space_group": "P4/mbm", "share_of_atoms": 0.333, "formation_energy_eV_per_atom": -0.096, "structure_is_by_analogy": true}], "energy_above_that_mixture_meV_per_atom": -2}, "structure": {"cell": {"a": 3.284, "b": 30.878, "c": 3.211}, "sites": [["Mg", "2a", 0, 0, 0], ["Mg", "4i", 0, 0.1394, 0], ["In", "4j", 0, 0.292, 0.5], ["In", "4j", 0, 0.4302, 0.5]], "relaxed_in": "r²SCAN", "before_relaxation": {"source": "a guess, made by putting other elements into another crystal's structure, and relaxing or resizing it with learned potentials", "space_group": "Cmmm", "cell": {"a": 3.249, "b": 30.895, "c": 3.198}, "sites": [["Mg", "2a", 0, 0, 0], ["Mg", "4i", 0, 0.1386, 0], ["In", "4j", 0, 0.2924, 0.5], ["In", "4j", 0, 0.4307, 0.5]]}}, "notes_on_the_results": {"notes": ["Learned potentials relaxed some other structures of this formula and put them higher, and DFT didn't calculate them. The nearest is in space group I4/mmm, and is estimated to lie about 70 meV per atom higher.", "The relaxed crystal is itself among the listed phases, one built by analogy with a form of Mg₃Ag₂In₂.", "No moments survive from a start with parallel spins."]}, "run_times": {"relaxation_and_ground_state": ["The learned potential PET-MAD, first guess at the structure, which DFT may not use (7 atoms): 16 s on 4 vCPUs (Intel Xeon).", "r²SCAN single point, 4 runs (7 atoms): from 9 s (216 k-points, light settings) to 18 s (216 k-points, spin-polarised, light settings) on 4 vCPUs (AMD EPYC), summing to 58 s.", "r²SCAN relaxation, 2 runs (7 atoms): 12 s (240 k-points, 9 steps) and 13 s (512 k-points, 5 steps) on 16 vCPUs (AMD EPYC).", "r²SCAN single point with band energies (7 atoms, 280 k-points, bands at 264 k-points): 10 s on 16 vCPUs (AMD EPYC).", "Together these used 14 vCPU-minutes."]}}